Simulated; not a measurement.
{"formula": "BaTb2S4", "space_group": "Pnma", "property": "effective masses", "method": {"name": "r²SCAN+rVV10 without spin–orbit coupling or phonons, as the bare bands' conductivity masses, averaged over each edge's carriers at 300 K", "program": "Our DFT code and BoltzTraP2 26.3.1", "known_error": "We have no test with 4f electrons in the core, and in our tests against HSE06 with spin–orbit coupling, r²SCAN's mean masses were 8% off for the electrons of 12 semiconductors and 13% off for the holes of nine, which were mostly too light."}, "notes": ["A carrier's mass is the harmonic mean over directions.", "The distance to the next band is the least at one k-point, among the states within 0.1 eV of the edge.", "Real 4f levels, which are left out, can lie within the gap, and then take the place of a band edge.", "The remaining notes are on the crystal's structure and ground state.", "Tb is calculated as trivalent, with its 4f electrons held in the core, so their moment and levels are left out. Its PAW file is pslibrary's, regenerated with an added f projector that was set by agreement with VASP.", "The gap in r²SCAN+rVV10 is usually too narrow, but the 4f levels that are left out, above all Pr's and Tb's, can really lie inside a wide gap, and make the real one narrower still."], "values": {"electron_mass_mₑ": 0.51, "electron_masses_by_direction_mₑ": {"along b": 0.31, "along c": 0.62, "along a": 1.0}, "electron_density_of_states_mass_mₑ": 0.57, "effective_density_of_conduction_states_at_300_K_per_cm3": 1.1e+19, "conduction_bottom_at": "Γ", "distance_to_the_next_conduction_band_eV": 0.28, "hole_mass_mₑ": 1.0, "hole_masses_by_direction_mₑ": {"along a": 0.52, "along c": 1.7, "along b": 2.4}, "hole_density_of_states_mass_mₑ": 1.4, "effective_density_of_valence_states_at_300_K_per_cm3": 4.1e+19, "valence_top_at": "Γ", "distance_to_the_next_valence_band_eV": 0.01}, "structure": {"cell": {"a": 12.22, "b": 4.044, "c": 14.525}, "sites": [["Ba", "4c", 0.2432, 0.25, 0.1614], ["Tb", "4c", 0.0697, 0.25, 0.392], ["Tb", "4c", 0.0781, 0.25, 0.8979], ["S", "4c", 0.0808, 0.25, 0.5781], ["S", "4c", 0.2916, 0.25, 0.8345], ["S", "4c", 0.3737, 0.25, 0.5229], ["S", "4c", 0.4791, 0.25, 0.2827]], "relaxed_in": "r²SCAN+rVV10", "starting_structure": "a calculated one from the Materials Project"}, "ground_state": {"method": "r²SCAN+rVV10", "program": "our DFT code", "energy_above_hull_meV_per_atom": 0, "magnetic_order_without_4f_moments": "none"}, "run_times": {"this_property": ["Our DFT code, r²SCAN+rVV10 single point with band energies, 6 runs (28 atoms, 12 k-points): from 16 s (bands at 24 k-points) to 2.0 min (bands at 320 k-points) on 16 vCPUs (AMD EPYC), summing to 6.8 min.", "Our DFT code, r²SCAN+rVV10 single point with band energies (28 atoms, 12 k-points, bands at 1 k-point): 23 s on 4 vCPUs (AMD EPYC).", "BoltzTraP2, band interpolation and Boltzmann transport (28 atoms, 9 bands, 471 irreducible k-points): 8 s on 4 vCPUs (Intel Xeon).", "Together these used 1.9 vCPU-hours."]}}